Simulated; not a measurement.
{"formula": "SrCa3Ge2", "space_group": "Pmc2_1", "property": "point defect", "of": {"defect": "Ge vacancy", "site": ["Ge", "2a", 0, 0.3563, 0.7557]}, "method": {"name": "DD-RSH-CAM supercell at one k-point, with the atoms held where r²SCAN left them after a search in PBEsol, and corrected for its size", "program": "VASP 6.6.1, with our DFT code for the band gap and the permittivities, our DFT code for the step to the valence-band top, and pydefect 0.10.1 for the correction", "known_error": "Seven anion vacancies' levels were 0.2 eV from measured ones on average. Any check of this hybrid's levels against measurement, here or in the notes, used r²SCAN's step from the supercell's highest filled level to the valence-band top. None was repeated with the hybrid's own step, which is used here. That step is calculated in our DFT code, and is taken to be the same in VASP."}, "notes": ["Charges from +4 to 0 were calculated, in a supercell of 48 atoms whose images lie 12.0 Å apart. There, at one mean-value k-point, away from Γ, VASP relaxed eleven defect structures with PBEsol, and then, with r²SCAN, the best at each charge that the defect held. A relaxation stops, often at its first step in the second functional, once it is predicted to gain under 4 meV more in the first or 8 meV in the second, and that gain is counted. One that runs out of steps may have up to 50 meV left. The size correction (after Kumagai and Oba) uses a static permittivity of 23 to 26 by axis. Of two sites it is on the one that is lowest at a charge of +4, by 0.15 eV in PBEsol. Its other charges were started only there, and on another site its levels may differ."], "caution": "Some of these results are doubtful; see the notes after them.", "structure": {"cell": {"a": 4.894, "b": 9.051, "c": 7.909}, "sites": [["Sr", "2a", 0, 0.071, 0], ["Ca", "2a", 0, 0.33, 0.3693], ["Ca", "2b", 0.5, 0.1798, 0.6684], ["Ca", "2b", 0.5, 0.4262, 0.0429], ["Ge", "2a", 0, 0.3563, 0.7557], ["Ge", "2b", 0.5, 0.1489, 0.2795]], "relaxed_in": "r²SCAN", "starting_structure": "a calculated one from the Alexandria database"}, "values": {"host_band_gap_eV": 0.76, "stable_charges": [2, 1, 0], "further_charges_may_be_stable": true, "transition_levels": [{"charges": "+2/+1", "above_valence_band_eV": 0.59, "below_conduction_band_eV": 0.16}, {"charges": "+1/0", "above_valence_band_eV": null, "below_conduction_band_eV": null}]}, "ground_state": {"method": "r²SCAN", "program": "our DFT code", "energy_above_hull_meV_per_atom": 6, "magnetic_order": "none"}, "notes_on_the_results": {"notes": ["VASP then ran DD-RSH-CAM on four of the defect's structures and on the perfect cell, with the atoms held. Those are the states that were stable in r²SCAN or might become so, and the hybrid hasn't tested any other charge. The valence-band top is the perfect cell's highest level, moved by DD-RSH-CAM's own step from its k-point to the true top, and the gap of 0.8 eV is DD-RSH-CAM's by our DFT code. The step from the perfect cell's highest filled level to the valence-band top is 0.12 eV, by two DD-RSH-CAM runs in our DFT code on r²SCAN's structures: the perfect supercell at its one k-point, and the crystal's own cell on a k-mesh. Having only one k-point shifts that level, usually downwards through the exact exchange, and counting the step from it cancels that error. DD-RSH-CAM's share of exact exchange falls from 100% at short range to 8% at long range, which is the inverse of the crystal's electronic permittivity, and is half way between at 0.4 Å.", "As the Fermi level rises through the gap, the defect's charge goes from +2 to +1, then 0. (+2/+1) lies 0.59 eV above the valence-band top and 0.16 eV below the conduction-band bottom. (+1/0) isn't settled: at a charge of 0, a further electron may well be held like the one before it, but this method can't show by how much. It isn't known whether the defect can turn negative.", "Counting from the valence-band top, the study from r²SCAN's energies, in HSE06's gap of 0.8 eV, has (+2/+1) at 0.48 eV; (+1/0) at 0.80 eV. That puts (+2/+1) 0.33 eV and (+1/0) 0.01 eV below HSE06's conduction-band bottom.", "At a charge of +2, its 8 nearest Ca (at first 2.98 to 3.56 Å away) move by up to 0.3 Å outwards and 0.1 Å inwards, and its nearest Sr (at first 3.23 Å away) moves about 0.05 Å outwards. At a charge of +1, with one unpaired electron and 60% of the atoms' spin on four Ca and two Sr, its 8 nearest Ca (at first 2.98 to 3.56 Å away) move by up to 0.3 Å outwards and 0.2 Å inwards, and its nearest Sr (at first 3.23 Å away) moves by under 0.05 Å on average.", "These further numbers aren't settled. By DD-RSH-CAM's own states, at +3, +2, +1 and 0, (+1/0) lies 0.02 eV inside the conduction band. The energy of so spread an electron depends on the cell. At its one k-point, the perfect crystal's lowest empty level lies 0.48 eV above the conduction-band bottom, and the electron gains up to 0.13 eV by exchange with itself.", "The remaining notes are on the crystal's structure and ground state.", "At its size, the gap in r²SCAN is typically 20 to 40% too narrow, by our tests, and can be under half the real one."]}, "run_times": {"this_property": ["Our DFT code, r²SCAN DFPT permittivity and Born charges with their ground state (12 atoms, 108 k-points, further k-points of its own for the field's response): 61 s on 16 vCPUs (AMD EPYC).", "Our DFT code, RPA@r²SCAN dielectric matrix at one q-point with its ground state (12 atoms, 2 k-points, 1,461 empty bands, 150 eV screening cutoff): 60 s on 16 vCPUs (Intel Xeon).", "Our DFT code, DD-RSH-CAM single point (12 atoms, 54 k-points): 2.1 min on 16 vCPUs (AMD EPYC).", "Our DFT code, DD-RSH-CAM's screened stand-in single point with band energies (12 atoms, 54 k-points, bands at 2 k-points): 2.1 min on 16 vCPUs (AMD EPYC).", "Our DFT code, r²SCAN single point (12 atoms, 45 k-points): 31 s on 4 vCPUs (Intel Xeon).", "Our DFT code, HSE06 single point with band energies (12 atoms, 54 k-points, bands at 2 k-points): 3.1 min on 16 vCPUs (AMD EPYC).", "Our DFT code, r²SCAN single point with band energies (12 atoms, 72 k-points, bands at 4 k-points): 28 s on 4 vCPUs (Intel Xeon).", "Our DFT code, r²SCAN DFPT Γ-point phonons, permittivity and Born charges with their ground state (12 atoms, 108 k-points, further k-points of its own for the field's response): 2.1 min on 16 vCPUs (AMD EPYC).", "pydefect, finite-size charge corrections, 15 runs: 2 to 3 s each on 4 vCPUs (AMD EPYC), summing to 34 s.", "Our DFT code, DD-RSH-CAM single point of the perfect supercell for the step to the valence-band top (48 atoms, 1 k-point): 29 s on 16 vCPUs (Intel Xeon).", "Our DFT code, DD-RSH-CAM single point with band edges for the step to the valence-band top (12 atoms, 60 k-points): 33 s on 16 vCPUs (Intel Xeon).", "Its runs, timed or not, include those on the perfect crystal, and the semilocal search for the defect's structures."]}}